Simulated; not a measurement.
{"series": "Wet etching by H₃PO₄, with 2 further water molecules: SiF₃ bound to another Si through O", "what_changes": "the group that leaves", "about": "These values are gathered from the members' own records, and the series may have further members that aren't given here. A pair of members is compared in the methods that have both. The methods disagree on it if two put it in opposite orders, each by more than any stated margin, and it's otherwise too close to tell if one is within that margin. Signs are counted likewise. A percentage is null where the mean size is within the margin. Agreement between methods doesn't show that they're right.", "quantities": [{"quantity": "the free-energy barrier at 25 °C, in kJ/mol, as the largest rise from the separate reactants, their complex or an intermediate", "methods_and_checks": ["Each cluster is a free molecule, whose name gives the bond that breaks after a dash, or as atoms 1 and 2 of its SMILES, and one step's rate isn't a film's etch rate. The functionals' values are def2-TZVPD single points by PySCF 2.15.1, in SMD water unless another continuum is named, on B3LYP-D4's structures, which a learned potential proposed, and with B3LYP-D4's vibrations. Any CCSD(T) is Psi4 1.11's DLPNO, with MP2's correction to the basis limit and ωB97M-V's solvation. The separate reactants are the cluster alone, and the etchant with its waters, each at 1 mol/L but for water, which is pure. Every method's barrier is along the path whose top is the lowest found by ωB97M-V, though it may start from a minimum beside that path, and every method's highest free energy is on that same path, which needn't be the lowest by the other methods. These calculations missed their check against measurements. ωB97M-V's barriers are 13 kJ/mol (17%) off on average for molecules in water, and order 49 of 53 clearly different pairs rightly, but its differences are about as far off as the measured ones are large. Against films' etch rates it's 27 kJ/mol (30%) off for Si, Ge and their compounds, and 44 (54%) too low for metals' oxides. It orders only 24 of 35 clear pairs of films rightly, and wrongly makes nitride faster than silica in dilute HF, and Ge slower than Si in H₂O₂."], "members": [{"member": "SiF₃–OSiH₃", "note": "Associative.", "ωB97M-V": 53.4, "PBE0-D3(BJ)": 57.2, "r²SCAN-D4": 49.2, "LC-ωPBE-D3(BJ)": 54.1, "ωB97M-V in C-PCM": 66.9}, {"member": "SiF₃–OSi(OH)₃", "note": "Associative. Its record lists a doubt.", "ωB97M-V": 51.0, "PBE0-D3(BJ)": 52.9, "r²SCAN-D4": 43.3, "LC-ωPBE-D3(BJ)": 47.2, "ωB97M-V in C-PCM": 57.5}], "agreement": {"margin": 4.0, "all methods": {"on_each_member's_sign": {"agree": 2, "disagree": 0}, "on_each_pair's_order": {"agree": 0, "disagree": 0, "too_close_to_tell": 1}}, "PBE0-D3(BJ) against ωB97M-V": {"on_each_member's_sign": {"agree": 2, "disagree": 0}, "on_each_pair's_order": {"agree": 0, "disagree": 0, "too_close_to_tell": 1}, "mean_difference": 2.85, "mean_absolute_difference_as_percent_of_the_mean_size": 5.5, "mean_absolute_difference_in_changes_between_members_as_percent_of_their_mean_size": null}, "r²SCAN-D4 against ωB97M-V": {"on_each_member's_sign": {"agree": 2, "disagree": 0}, "on_each_pair's_order": {"agree": 0, "disagree": 0, "too_close_to_tell": 1}, "mean_difference": -5.95, "mean_absolute_difference_as_percent_of_the_mean_size": 11.4, "mean_absolute_difference_in_changes_between_members_as_percent_of_their_mean_size": null}, "LC-ωPBE-D3(BJ) against ωB97M-V": {"on_each_member's_sign": {"agree": 2, "disagree": 0}, "on_each_pair's_order": {"agree": 0, "disagree": 0, "too_close_to_tell": 1}, "mean_difference": -1.55, "mean_absolute_difference_as_percent_of_the_mean_size": 4.3, "mean_absolute_difference_in_changes_between_members_as_percent_of_their_mean_size": null}, "ωB97M-V in C-PCM against ωB97M-V": {"on_each_member's_sign": {"agree": 2, "disagree": 0}, "on_each_pair's_order": {"agree": 0, "disagree": 0, "too_close_to_tell": 1}, "mean_difference": 10.0, "mean_absolute_difference_as_percent_of_the_mean_size": 19.2, "mean_absolute_difference_in_changes_between_members_as_percent_of_their_mean_size": null}}}, {"quantity": "the path's highest free energy above the separate reactants at 25 °C, in kJ/mol", "methods_and_checks": ["Each cluster is a free molecule, whose name gives the bond that breaks after a dash, or as atoms 1 and 2 of its SMILES, and one step's rate isn't a film's etch rate. The functionals' values are def2-TZVPD single points by PySCF 2.15.1, in SMD water unless another continuum is named, on B3LYP-D4's structures, which a learned potential proposed, and with B3LYP-D4's vibrations. Any CCSD(T) is Psi4 1.11's DLPNO, with MP2's correction to the basis limit and ωB97M-V's solvation. The separate reactants are the cluster alone, and the etchant with its waters, each at 1 mol/L but for water, which is pure. Every method's barrier is along the path whose top is the lowest found by ωB97M-V, though it may start from a minimum beside that path, and every method's highest free energy is on that same path, which needn't be the lowest by the other methods. These calculations missed their check against measurements. ωB97M-V's barriers are 13 kJ/mol (17%) off on average for molecules in water, and order 49 of 53 clearly different pairs rightly, but its differences are about as far off as the measured ones are large. Against films' etch rates it's 27 kJ/mol (30%) off for Si, Ge and their compounds, and 44 (54%) too low for metals' oxides. It orders only 24 of 35 clear pairs of films rightly, and wrongly makes nitride faster than silica in dilute HF, and Ge slower than Si in H₂O₂."], "members": [{"member": "SiF₃–OSiH₃", "ωB97M-V": 53.4, "PBE0-D3(BJ)": 57.2, "r²SCAN-D4": 49.2, "LC-ωPBE-D3(BJ)": 54.1, "ωB97M-V in C-PCM": 66.9}, {"member": "SiF₃–OSi(OH)₃", "ωB97M-V": 51.0, "PBE0-D3(BJ)": 52.9, "r²SCAN-D4": 40.9, "LC-ωPBE-D3(BJ)": 47.2, "ωB97M-V in C-PCM": 57.5}], "agreement": {"margin": 4.0, "all methods": {"on_each_member's_sign": {"agree": 2, "disagree": 0}, "on_each_pair's_order": {"agree": 0, "disagree": 0, "too_close_to_tell": 1}}, "PBE0-D3(BJ) against ωB97M-V": {"on_each_member's_sign": {"agree": 2, "disagree": 0}, "on_each_pair's_order": {"agree": 0, "disagree": 0, "too_close_to_tell": 1}, "mean_difference": 2.85, "mean_absolute_difference_as_percent_of_the_mean_size": 5.5, "mean_absolute_difference_in_changes_between_members_as_percent_of_their_mean_size": null}, "r²SCAN-D4 against ωB97M-V": {"on_each_member's_sign": {"agree": 2, "disagree": 0}, "on_each_pair's_order": {"agree": 0, "disagree": 0, "too_close_to_tell": 1}, "mean_difference": -7.15, "mean_absolute_difference_as_percent_of_the_mean_size": 13.7, "mean_absolute_difference_in_changes_between_members_as_percent_of_their_mean_size": null}, "LC-ωPBE-D3(BJ) against ωB97M-V": {"on_each_member's_sign": {"agree": 2, "disagree": 0}, "on_each_pair's_order": {"agree": 0, "disagree": 0, "too_close_to_tell": 1}, "mean_difference": -1.55, "mean_absolute_difference_as_percent_of_the_mean_size": 4.3, "mean_absolute_difference_in_changes_between_members_as_percent_of_their_mean_size": null}, "ωB97M-V in C-PCM against ωB97M-V": {"on_each_member's_sign": {"agree": 2, "disagree": 0}, "on_each_pair's_order": {"agree": 0, "disagree": 0, "too_close_to_tell": 1}, "mean_difference": 10.0, "mean_absolute_difference_as_percent_of_the_mean_size": 19.2, "mean_absolute_difference_in_changes_between_members_as_percent_of_their_mean_size": null}}}, {"quantity": "the free energy of the whole reaction with the neutral reagent, between separate molecules with no explicit water at 25 °C, in kJ/mol", "methods_and_checks": ["Each cluster is a free molecule, whose name gives the bond that breaks after a dash, or as atoms 1 and 2 of its SMILES, and one step's rate isn't a film's etch rate. The functionals' values are def2-TZVPD single points by PySCF 2.15.1, in SMD water unless another continuum is named, on B3LYP-D4's structures, which a learned potential proposed, and with B3LYP-D4's vibrations. Any CCSD(T) is Psi4 1.11's DLPNO, with MP2's correction to the basis limit and ωB97M-V's solvation. The separate reactants are the cluster alone, and the etchant with its waters, each at 1 mol/L but for water, which is pure.", "Against eight measured equilibria, ωB97M-V's net reactions are 28 kJ/mol (109%) too favourable for the four in which HF replaces a borate's OH, and 6 (47%) off on average for the rest."], "members": [{"member": "SiF₃–OSiH₃", "ωB97M-V": 25.9, "PBE0-D3(BJ)": 25.7, "r²SCAN-D4": 24.9, "LC-ωPBE-D3(BJ)": 26.6, "CCSD(T)": 26.6, "ωB97M-V in C-PCM": 27.4}, {"member": "SiF₃–OSi(OH)₃", "ωB97M-V": 23.7, "PBE0-D3(BJ)": 23.8, "r²SCAN-D4": 23.9, "LC-ωPBE-D3(BJ)": 24.0, "CCSD(T)": 24.0, "ωB97M-V in C-PCM": 25.8}], "agreement": {"margin": 4.0, "all methods": {"on_each_member's_sign": {"agree": 2, "disagree": 0}, "on_each_pair's_order": {"agree": 0, "disagree": 0, "too_close_to_tell": 1}}, "PBE0-D3(BJ) against ωB97M-V": {"on_each_member's_sign": {"agree": 2, "disagree": 0}, "on_each_pair's_order": {"agree": 0, "disagree": 0, "too_close_to_tell": 1}, "mean_difference": -0.05, "mean_absolute_difference_as_percent_of_the_mean_size": 0.6, "mean_absolute_difference_in_changes_between_members_as_percent_of_their_mean_size": null}, "r²SCAN-D4 against ωB97M-V": {"on_each_member's_sign": {"agree": 2, "disagree": 0}, "on_each_pair's_order": {"agree": 0, "disagree": 0, "too_close_to_tell": 1}, "mean_difference": -0.4, "mean_absolute_difference_as_percent_of_the_mean_size": 2.4, "mean_absolute_difference_in_changes_between_members_as_percent_of_their_mean_size": null}, "LC-ωPBE-D3(BJ) against ωB97M-V": {"on_each_member's_sign": {"agree": 2, "disagree": 0}, "on_each_pair's_order": {"agree": 0, "disagree": 0, "too_close_to_tell": 1}, "mean_difference": 0.5, "mean_absolute_difference_as_percent_of_the_mean_size": 2.0, "mean_absolute_difference_in_changes_between_members_as_percent_of_their_mean_size": null}, "CCSD(T) against ωB97M-V": {"on_each_member's_sign": {"agree": 2, "disagree": 0}, "on_each_pair's_order": {"agree": 0, "disagree": 0, "too_close_to_tell": 1}, "mean_difference": 0.5, "mean_absolute_difference_as_percent_of_the_mean_size": 2.0, "mean_absolute_difference_in_changes_between_members_as_percent_of_their_mean_size": null}, "ωB97M-V in C-PCM against ωB97M-V": {"on_each_member's_sign": {"agree": 2, "disagree": 0}, "on_each_pair's_order": {"agree": 0, "disagree": 0, "too_close_to_tell": 1}, "mean_difference": 1.8, "mean_absolute_difference_as_percent_of_the_mean_size": 7.3, "mean_absolute_difference_in_changes_between_members_as_percent_of_their_mean_size": null}}}]}